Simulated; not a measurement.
{"formula": "NaTl", "space_group": "Cmcm", "property": "optical response and colour of a metal", "method": {"name": "r²SCAN", "program": "dft", "known_error": "In our tests on 21 metals, its reflectance near 633 nm missed the measured one by 4 percentage points in the median, but by 19 to 28 in copper, TiN and AuAl₂, and in an earlier test by 38 in VN."}, "notes": ["The spectrum is that of independent particles, without local fields or spin–orbit coupling. The free electrons' damping isn't calculated, but taken as 0.1 eV. The transitions between bands are smeared by 0.1 eV, and their lifetimes, which would smooth peaks and dips, are left out.", "A reflectance is a flat surface's at normal incidence, and the colour is that of its mirror reflection in daylight. They and ε are means over polarisations. The film is free-standing and has that mean ε, and the sunlight is AM1.5G. The sphere is far smaller than the wavelength, and a value for a range is a mean over photon energy. The dip is the lowest clear local minimum from 390 to 750 nm, and its place is only rough.", "The lowest plasmon is taken as the first energy at which ε₁ rises through zero with an ε₂ under 2, or under 5 if that zero is sharp. The strongest peak of energy loss can lie far higher. Over 8 eV ε₁ often grazes zero, so the plasmon can be many eV wide, and another zero could have counted. Its energy hasn't been tested against measurement."], "structure": {"cell": {"a": 9.733, "b": 7.935, "c": 6.097}, "sites": [["Na", "8g", 0.1877, 0.3267, 0.25], ["Tl", "4a", 0, 0, 0], ["Tl", "4c", 0, 0.65, 0.25]], "relaxed_in": "r²SCAN", "starting_structure": "a calculated one from the Materials Project"}, "values": {"unscreened_plasma_energy_of_free_electrons_eV": 5.11, "least_unscreened_plasma_energy_over_polarisations_eV": 2.8, "polarisation_of_plasmon_and_onset": "along b", "lowest_plasmon_eV": 9.46, "interband_onset_eV": null, "reflectance_percent": {"450 nm": 62, "550 nm": 68, "633 nm": 72, "650 nm": 74}, "permittivity_at_633_nm": {"ε1": -13, "ε2": 6.8}, "dip_in_reflectance": {"wavelength_nm": 450, "reflectance_percent": 62}, "interband_ε2": {"0.5 eV": 68, "0.75 eV": 48, "1 eV": 39, "1.25 eV": 22, "1.5 eV": 14, "2 eV": 6.4, "3 eV": 4.8, "5 eV": 2.1}, "plasmonic_quality_−ε1/ε2_at_633_nm": 1.9, "colour_CIELAB": {"L*": 86, "a*": 0, "b*": 5, "C*": 5}, "sunlight_absorbed_by_an_opaque_piece_percent": 26, "daylight_through_a_10_nm_film_percent": 44, "width_of_hyperbolic_range_eV": 0.0, "absorption_of_a_small_sphere_in_water_um2_per_um3": {"400 to 700 nm": 24, "700 to 1350 nm": 4.1}, "mean_interband_ε2_from_800_to_2500_nm": 35}, "ground_state": {"method": "r²SCAN", "program": "dft", "energy_above_hull_meV_per_atom": 48, "magnetic_order": "none"}, "notes_on_the_results": {"notes": ["The free electrons' plasma energy is 5.11 eV (2.8 along a, 6.1 along b and 5.8 along c). The plasmon is given for light polarised along b, where the crystal conducts best. With the transitions between bands, the lowest plasmon lies at 9.46 eV, where that polarisation's ε₁ rises through zero and ε₂, with the free electrons' part, is 0.33.", "Up to 8 eV, the mean ε₂ of the transitions between bands has a local peak of 2.5 at 6.4 eV. For light polarised along b, the ε₂ of the transitions between bands is already over 1 at 0.3 eV, the lowest energy that is looked at, so no onset is given. A clear window, in which it stays under 1 just above the plasmon, is looked for only where the plasmon lies under 5 eV.", "At 633 nm, by axis, ε is −2.6 + 7.4i along a, −14 + 6.6i along b and −21 + 6.4i along c. Depending on the polarisation, it reflects 46% along a, 81% along b and 89% along c, a contrast of 42 points by the unrounded values.", "Between 0.5 and 5 eV, a small sphere of it in water absorbs with its most prominent peak at 3.81 eV, where its cross-section for each volume is 198 μm² per μm³ and ε is −3.6 + 1.1i for the polarisation that absorbs most. The sphere's plasmon needs ε₁ near −3.5 and a small ε₂.", "From 4.00 eV to 6.35 eV, ε₁ is negative for one polarisation and positive for another, and that is the widest of several such stretches. But to count as hyperbolic it has to be larger in size than ε₂ in both, and no such range is 0.05 eV wide. Within that stretch it comes nearest at 4.44 eV, where ε is 1.0 + 2.8i along a, −2.6 + 1.9i along b and −3.0 + 1.8i along c.", "The remaining notes are on the crystal's structure and ground state.", "The crystal lies 48 meV per atom above another structure of this formula, a measured one (COD 1522845) in space group Fd-3m."]}, "run_times": {"this_property": ["r²SCAN single point with independent-particle optics (8 atoms, 240 k-points, 120-point k-mesh for the optics, 110 bands, k·p interpolation between the k-points): 73 s on 4 vCPUs (AMD EPYC)."]}}